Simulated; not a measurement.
{"formula": "Sc6Zr2O", "space_group": "C2/m", "property": "surface energy and work function", "of": {"face": "(1 0 0)", "termination": "Zr, with Sc at 0.11 Å beneath it as cut"}, "method": {"name": "r²SCAN on a slab", "program": "dft", "known_error": "In our r²SCAN tests on four faces of Fe and Ni, work functions were 0.25 to 1.0 eV too low, and Fe's mean surface energy matched measurement; other magnets' are untested."}, "notes": ["The slab was started in the crystal's magnetic order, and no other was tried at the face.", "The surface stress is rough: in our test on one face of a metal, it went from 0.8 to 1.9 N/m with the mesh and the thickness.", "The cut breaks 18.4 Sc–Zr (3.08 to 3.51 Å), 12.3 Sc–Sc (3.14 to 3.61 Å) and 6.1 Zr–Zr (3.45 Å) bonds per nm², for the two new faces together.", "The slab is bare and stoichiometric. A learned potential (PET-OMat) chose its cut and starting positions, from which r²SCAN relaxed it. A reconstruction may have been missed, and no other thickness was tried."], "caution": "The crystal's structure or ground state is in some doubt; see the notes after the results.", "structure": {"cell": {"a": 11.775, "b": 3.207, "c": 10.168, "beta": 90.94}, "sites": [["Sc", "4i", 0.1676, 0, 0.1257], ["Sc", "4i", 0.4378, 0, 0.6221], ["Sc", "4i", 0.4341, 0, 0.1256], ["Zr", "4i", 0.1765, 0, 0.6227], ["O", "2a", 0, 0, 0]], "relaxed_in": "r²SCAN", "starting_structure": "a calculated one from the Alexandria database", "slab": {"atoms": 36, "thickness_A": 11.8, "surface_cell": {"a": 3.21, "b": 20.34, "gamma": 90.0}}}, "values": {"surface_energy_J_per_m2": 1.41, "work_function_eV": 3.4, "tensile_surface_stress_averaged_over_directions_N_per_m": 0.3, "outer_atoms_move_out_from_slab_middle_A": {"Zr": -0.19}}, "ground_state": {"method": "r²SCAN", "program": "dft", "energy_above_hull_meV_per_atom": 59, "magnetic_order": "antiferromagnetic"}, "notes_on_the_results": {"notes": ["The remaining notes are on the crystal's structure and ground state.", "DFT often gives a metal weak moments that the real one lacks, so this one's may not be real."]}, "run_times": {"this_property": ["The learned potential PET-OMat, first guess at the structure, which DFT may not use (18 atoms): 8 s on 4 vCPUs (Intel Xeon).", "The learned potential PET-OMat, screening and relaxations of candidate slabs, 4 runs: from 78 s (at most 131 atoms, 1 face) to 3.9 min (at most 96 atoms, 13 faces) on 16 vCPUs, summing to 9.2 min.", "r²SCAN relaxation in a fixed cell, 4 runs (spin-polarised, cell with vacuum): from 1.9 min (36 atoms, 24 k-points, 5 steps) to 27 min (72 atoms, 24 k-points, 13 steps) on 16 vCPUs (AMD EPYC), summing to 42 min.", "r²SCAN single point, 8 runs (spin-polarised): from 2.8 min (18 atoms, 595 k-points) to 16 min (72 atoms, 45 k-points, cell with vacuum) on 16 vCPUs, summing to 45 min.", "Together these used 26 vCPU-hours.", "These runs were for 4 cuts of its faces together."]}}